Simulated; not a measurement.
{"series": "A free film of a compound in the phase polar orthorhombic (Pca2₁) with (101) faces, 10 layers of cations thick, at its crystal's own lattice, bare", "what_changes": "the compound", "about": "These values are gathered from the members' own records, and the series may have further members that aren't given here. A pair of members is compared in the methods that have both. The methods disagree on it if two put it in opposite orders, each by more than any stated margin, and it's otherwise too close to tell if one is within that margin. Signs are counted likewise. A percentage is null where the mean size is within the margin. Agreement between methods doesn't show that they're right.", "quantities": [{"quantity": "the film's energy over the compound's usual crystal, in meV per cation", "methods_and_checks": ["Single points, in VASP unless another code is named, on r²SCAN+rVV10 structures that the learned potential PET-MAD searched, at 0 K with static nuclei. One-shot HSE06 is HSE06's energy and levels on r²SCAN+rVV10's orbitals, without self-consistency. r²SCAN+rVV10's bare surface energies, as means over Wulff shapes, against 17 measured on oxides, nearly all by calorimetry on powders: 28% off on average (our mark is 25%), and 7 are too large in size; the changes between them are 79% off (mark 50%), and 37 of 49 go the right way. This missed our marks. The measurements disagree too: monoclinic ZrO2 has 3.45 J/m² by its heat of solution (Radha et al., 2009), and 1.93 by that of adsorbing water (Drazin and Castro, 2015). r²SCAN+rVV10's shifts of the outer atoms, against 18 from diffraction on TiO2, Al2O3, MgO and ZnO: 64% off on average (our mark is 40%), and 12 are too large in size; 16 of 18 have the right sign. This missed our marks. A search with twice the effort, from another seed, found a lower form, by over 0.02 J/m², in 0 of 40 bare films that keep their phase. The largest gain was 0.00 J/m², or 0% of their mean surface energy. The records give the forms so found, but a film with no such start may have missed as much."], "members": [{"member": "HfO2", "note": "A film that we count as having left this phase is 0.34 J/m² lower in r²SCAN+rVV10. Its faces have over 11 μC/cm² of uncancelled charge. Any faces with which it leaves its phase are passed over, so its faces needn't be those that it has at other thicknesses.", "r²SCAN+rVV10": 600.1, "r²SCAN": 553.5, "PBEsol": 523.3, "LDA": 567.8, "one-shot HSE06": 524.1}, {"member": "ZrO2", "note": "It has left its phase, as it was cut, and its middle fits the polar orthorhombic (Pca2₁) crystal.", "r²SCAN+rVV10": 476.5, "r²SCAN": 438.6, "PBEsol": 410.1, "LDA": 441.6, "one-shot HSE06": 422.2}, {"member": "Hf0.5Zr0.5O2", "note": "A film that we count as having left this phase is 0.26 J/m² lower in r²SCAN+rVV10. Its faces have over 11 μC/cm² of uncancelled charge. Any faces with which it leaves its phase are passed over, so its faces needn't be those that it has at other thicknesses.", "r²SCAN+rVV10": 559.6, "r²SCAN": 515.3, "PBEsol": 489.1, "LDA": 529.7, "one-shot HSE06": 491.4}], "agreement": {"margin": 3.0, "all methods": {"on_each_member's_sign": {"agree": 3, "disagree": 0}, "on_each_pair's_order": {"agree": 3, "disagree": 0}}, "r²SCAN against r²SCAN+rVV10": {"on_each_member's_sign": {"agree": 3, "disagree": 0}, "on_each_pair's_order": {"agree": 3, "disagree": 0}, "mean_difference": -42.9, "mean_absolute_difference_as_percent_of_the_mean_size": 7.9, "mean_absolute_difference_in_changes_between_members_as_percent_of_their_mean_size": 7.0}, "PBEsol against r²SCAN+rVV10": {"on_each_member's_sign": {"agree": 3, "disagree": 0}, "on_each_pair's_order": {"agree": 3, "disagree": 0}, "mean_difference": -71.2, "mean_absolute_difference_as_percent_of_the_mean_size": 13.1, "mean_absolute_difference_in_changes_between_members_as_percent_of_their_mean_size": 8.4}, "LDA against r²SCAN+rVV10": {"on_each_member's_sign": {"agree": 3, "disagree": 0}, "on_each_pair's_order": {"agree": 3, "disagree": 0}, "mean_difference": -32.4, "mean_absolute_difference_as_percent_of_the_mean_size": 5.9, "mean_absolute_difference_in_changes_between_members_as_percent_of_their_mean_size": 4.0}, "one-shot HSE06 against r²SCAN+rVV10": {"on_each_member's_sign": {"agree": 3, "disagree": 0}, "on_each_pair's_order": {"agree": 3, "disagree": 0}, "mean_difference": -66.2, "mean_absolute_difference_as_percent_of_the_mean_size": 12.1, "mean_absolute_difference_in_changes_between_members_as_percent_of_their_mean_size": 17.6}}}, {"quantity": "the film's gap, in eV", "methods_and_checks": ["Single points, in VASP unless another code is named, on r²SCAN+rVV10 structures that the learned potential PET-MAD searched, at 0 K with static nuclei. One-shot HSE06 is HSE06's energy and levels on r²SCAN+rVV10's orbitals, without self-consistency. The crystals' ionisation energies in HSE06, one-shot or self-consistent, against 9 from photoemission on oxides and GaN: 7% off on average (our mark is 10%), and 3 are too large in size; the changes between them are 71% off (mark 50%), and 24 of 27 go the right way. This missed our marks. A search with twice the effort, from another seed, found a lower form, by over 0.02 J/m², in 0 of 40 bare films that keep their phase. The largest gain was 0.00 J/m², or 0% of their mean surface energy. The records give the forms so found, but a film with no such start may have missed as much. One-shot gaps are wider than self-consistent ones by 10% in TiO2, 32% in CeO2, and within 5% of them in our other compounds that had both."], "members": [{"member": "HfO2", "note": "A film that we count as having left this phase is 0.34 J/m² lower in r²SCAN+rVV10. Its faces have over 11 μC/cm² of uncancelled charge. Any faces with which it leaves its phase are passed over, so its faces needn't be those that it has at other thicknesses.", "r²SCAN+rVV10": 1.51, "one-shot HSE06": 2.56}, {"member": "ZrO2", "note": "It has left its phase, as it was cut, and its middle fits the polar orthorhombic (Pca2₁) crystal.", "r²SCAN+rVV10": 3.95, "one-shot HSE06": 5.14}, {"member": "Hf0.5Zr0.5O2", "note": "A film that we count as having left this phase is 0.26 J/m² lower in r²SCAN+rVV10. Its faces have over 11 μC/cm² of uncancelled charge. Any faces with which it leaves its phase are passed over, so its faces needn't be those that it has at other thicknesses.", "r²SCAN+rVV10": 2.11, "one-shot HSE06": 3.26}], "agreement": {"margin": 0.05, "one-shot HSE06 against r²SCAN+rVV10": {"on_each_member's_sign": {"agree": 3, "disagree": 0}, "on_each_pair's_order": {"agree": 3, "disagree": 0}, "mean_difference": 1.13, "mean_absolute_difference_as_percent_of_the_mean_size": 44.8, "mean_absolute_difference_in_changes_between_members_as_percent_of_their_mean_size": 5.7}}}, {"quantity": "the vacuum's level beside the polarisation's negative face, over that beside its positive one, in eV", "methods_and_checks": ["Single points, in VASP unless another code is named, on r²SCAN+rVV10 structures that the learned potential PET-MAD searched, at 0 K with static nuclei. One-shot HSE06 is HSE06's energy and levels on r²SCAN+rVV10's orbitals, without self-consistency. It hasn't been checked against measurements. A search with twice the effort, from another seed, found a lower form, by over 0.02 J/m², in 0 of 40 bare films that keep their phase. The largest gain was 0.00 J/m², or 0% of their mean surface energy. The records give the forms so found, but a film with no such start may have missed as much."], "members": [{"member": "HfO2", "note": "A film that we count as having left this phase is 0.34 J/m² lower in r²SCAN+rVV10. Its faces have over 11 μC/cm² of uncancelled charge. Any faces with which it leaves its phase are passed over, so its faces needn't be those that it has at other thicknesses.", "r²SCAN+rVV10": 3.37, "r²SCAN": 3.38, "PBEsol": 3.09, "LDA": 3.07}, {"member": "ZrO2", "note": "It has left its phase, as it was cut, and its middle fits the polar orthorhombic (Pca2₁) crystal.", "r²SCAN+rVV10": 0.0, "r²SCAN": 0.0, "PBEsol": 0.01, "LDA": 0.01}, {"member": "Hf0.5Zr0.5O2", "note": "A film that we count as having left this phase is 0.26 J/m² lower in r²SCAN+rVV10. Its faces have over 11 μC/cm² of uncancelled charge. Any faces with which it leaves its phase are passed over, so its faces needn't be those that it has at other thicknesses.", "r²SCAN+rVV10": 2.77, "r²SCAN": 2.77, "PBEsol": 2.54, "LDA": 2.54}], "agreement": {"margin": 0.05, "all methods": {"on_each_member's_sign": {"agree": 2, "disagree": 0, "too_close_to_tell": 1}, "on_each_pair's_order": {"agree": 3, "disagree": 0}}, "r²SCAN against r²SCAN+rVV10": {"on_each_member's_sign": {"agree": 2, "disagree": 0, "too_close_to_tell": 1}, "on_each_pair's_order": {"agree": 3, "disagree": 0}, "mean_difference": 0.00333, "mean_absolute_difference_as_percent_of_the_mean_size": 0.2, "mean_absolute_difference_in_changes_between_members_as_percent_of_their_mean_size": 0.3}, "PBEsol against r²SCAN+rVV10": {"on_each_member's_sign": {"agree": 2, "disagree": 0, "too_close_to_tell": 1}, "on_each_pair's_order": {"agree": 3, "disagree": 0}, "mean_difference": -0.167, "mean_absolute_difference_as_percent_of_the_mean_size": 8.5, "mean_absolute_difference_in_changes_between_members_as_percent_of_their_mean_size": 8.6}, "LDA against r²SCAN+rVV10": {"on_each_member's_sign": {"agree": 2, "disagree": 0, "too_close_to_tell": 1}, "on_each_pair's_order": {"agree": 3, "disagree": 0}, "mean_difference": -0.173, "mean_absolute_difference_as_percent_of_the_mean_size": 8.8, "mean_absolute_difference_in_changes_between_members_as_percent_of_their_mean_size": 9.2}}}, {"quantity": "the polar shift in the film's middle, as a percentage of the crystal's", "methods_and_checks": ["Single points, in VASP unless another code is named, on r²SCAN+rVV10 structures that the learned potential PET-MAD searched, at 0 K with static nuclei. One-shot HSE06 is HSE06's energy and levels on r²SCAN+rVV10's orbitals, without self-consistency. It hasn't been checked against measurements. A search with twice the effort, from another seed, found a lower form, by over 0.02 J/m², in 0 of 40 bare films that keep their phase. The largest gain was 0.00 J/m², or 0% of their mean surface energy. The records give the forms so found, but a film with no such start may have missed as much."], "members": [{"member": "HfO2", "note": "A film that we count as having left this phase is 0.34 J/m² lower in r²SCAN+rVV10. Its faces have over 11 μC/cm² of uncancelled charge. Any faces with which it leaves its phase are passed over, so its faces needn't be those that it has at other thicknesses.", "r²SCAN+rVV10": 59.0}, {"member": "ZrO2", "note": "It has left its phase, as it was cut, and its middle fits the polar orthorhombic (Pca2₁) crystal."}, {"member": "Hf0.5Zr0.5O2", "note": "A film that we count as having left this phase is 0.26 J/m² lower in r²SCAN+rVV10. Its faces have over 11 μC/cm² of uncancelled charge. Any faces with which it leaves its phase are passed over, so its faces needn't be those that it has at other thicknesses.", "r²SCAN+rVV10": 60.0}]}]}